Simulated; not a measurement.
{"formula": "LiTaO3", "space_group": "Pnma", "property": "point defect", "of": {"defect": "Cl on O's site", "site": ["O", "8d", 0.2022, 0.6023, 0.7068]}, "method": {"name": "r²SCAN supercell at one k-point, searched from several starting structures in PBEsol, relaxed in VASP, given its energies by single points in our DFT code, corrected for its size, and set against HSE06's band edges", "program": "VASP 6.6.1 for the supercells' structures, with our DFT code for their energies, our DFT code for the band edges and the permittivity, and pydefect 0.10.1 for the correction", "known_error": "Twenty donors' levels were 0.15 eV from measured ones on average, but the seven deeper than 0.1 eV were 0.4 off and the worst 1.4; formation energies were 0.5 eV off for Schottky and Frenkel pairs, nearly all in halides, and a like calculation of neutral oxygen vacancies was 0.8 eV off. All those tests but the oxygen vacancies' had VASP's energies for the supercells, and not our DFT code's. The cells weren't relaxed again in our DFT code, which would usually change the energies only slightly."}, "notes": ["Charges from +1 to −1 were calculated, in a supercell of 80 atoms whose images lie 9.9 Å apart. There, at one mean-value k-point, away from Γ, VASP relaxed eleven defect structures with PBEsol, and then, with r²SCAN, the best at each charge that the defect held. A relaxation stops, often at its first step in the second functional, once it is predicted to gain under 4 meV more in the first or 8 meV in the second, and that gain is counted. One that runs out of steps may have up to 50 meV left. The size correction (after Kumagai and Oba) uses a static permittivity of 19 to 76 by axis. Of two sites it is on the one that is lowest at a charge of +1, by 0.16 eV in PBEsol. Its other charges were started only there, and on another site its levels may differ.", "Only the nearest neighbours are listed, so longer bonds may be left out. In such a compound of Ta, HSE06's gap may be too wide as well as too narrow, and the levels' depths err with it. The edges' error also passes into the formation energies of charged states, and of those with a shallow or localised carrier.", "The remaining notes are on the crystal's structure and ground state.", "In a wide-gap oxide of Ti, V, Nb, Ta, Mo or W, the gap in r²SCAN is typically 0 to 15% below the measured edge of absorption, by our tests."], "caution": "Some of these results are doubtful; see the notes after them.", "values": {"host_band_gap_eV": 4.24, "stable_charges": [1, 0], "further_charges_may_be_stable": true, "transition_levels": [{"charges": "+1/0", "above_valence_band_eV": null, "below_conduction_band_eV": null}], "formation_energy_with_fermi_level_at_valence_band_top_eV": {"+1": -1.15, "0": null}, "formation_energy_with_fermi_level_in_mid_gap_eV": 0.97, "growth_for_these_energies": {"favours_the_defect": "most", "chemical_potentials_from_elements_at_0_K_eV": {"Cl": -2.67, "O": -4.2}, "in_equilibrium_with": ["the phases into which the crystal would decompose, in its place", "solid Li₃TaO₄ from the Materials Project", "solid LiCl from the Materials Project", "solid LiTaO₂ (structure by analogy)"]}, "unpaired_electrons": {"+1": 0, "0": 1}}, "structure": {"cell": {"a": 5.076, "b": 8.499, "c": 4.702}, "sites": [["Li", "4a", 0, 0, 0], ["Ta", "4c", 0.0564, 0.25, 0.4431], ["O", "4c", 0.3917, 0.25, 0.6924], ["O", "8d", 0.2022, 0.6023, 0.7068]], "relaxed_in": "r²SCAN", "starting_structure": "a calculated one from the Materials Project"}, "ground_state": {"method": "r²SCAN", "program": "our DFT code", "energy_above_hull_meV_per_atom": 111, "magnetic_order": "none"}, "notes_on_the_results": {"notes": ["Aligned by the mean electrostatic potential, HSE06's valence-band top lies 0.76 eV below r²SCAN's, and its conduction-band bottom 0.32 eV above r²SCAN's, whose gap is 3.16 eV with the supercell's settings. These values leave out spin–orbit coupling, which hardly changes the ground state's gap. Unless it is said below, a deep level stays put while those edges move, so its depth changes by that edge's shift.", "The formation energies and levels are from single points in our DFT code with r²SCAN, at the same k-point, on the structures that VASP relaxed: the perfect cell's and the defect's at a charge of +1, and also as the trapped electron distorts it. The elements' energies are our DFT code's too, as the chemical potentials are. The structures, the spins, the orbitals that decide which states count and the relaxation that follows a capture are VASP's. So are r²SCAN's own gap and band edges above.", "It isn't known whether the defect can turn negative.", "At a charge of +1, it has 2 Li at 2.20 Å, 3 Ta at 2.45 to 2.88 Å and 1 O at 2.61 Å, where O had 2 Li at 1.93 to 2.00 Å, 2 Ta at 1.95 to 2.08 Å and 1 O at 2.57 Å, and lies 0.5 Å off the site. At a charge of 0 the defect has the localised electron. 48% of its orbital is on one Ta, with 11% on another Ta nearby. The first Ta's 5 bonds to O, of 1.92 to 2.04 Å, lengthen by between 0.01 and 0.08 Å, and its bond to Cl, of 2.45 Å, hardly changes.", "These energies put the crystal 73 meV per atom above its competing phases of other formulas, so it is taken as level with them, which narrows the chemical potentials' range or fixes them.", "The following capture's numbers are only for information, and aren't settled, since the energy of one of its two charges isn't. At a charge of 0 the defect can capture a hole from the valence-band top, which frees 3.90 eV. The atoms then move, by 1.4 amu^½ Å in mass-weighted distance, and give 0.66 eV to phonons, so the emission peaks at 3.25 eV. Of that relaxation, 0.36 eV is the correction for the cell's size, mostly for the ions' polarisation beyond it. The motion and its forces are only those within the cell. By the forces that set off that motion, the phonons' mean energy is 81 meV, and so the Huang–Rhys factor is 8.1. That makes the band 0.54 eV wide at half its height in the cold, and 0.57 eV at 300 K. The two states' parabolas cross 4.0 eV up, which is the classical barrier to capture without light. Any error in HSE06's gap passes into these energies.", "At a charge of −1 the extra electrons spread widely from each of the search's usual starting structures that settled in PBEsol, whose conduction band lies too low. So four distorted starting structures were relaxed again at a k-point where that band lies 0.39 eV higher. None gave a settled structure with those electrons localised in the gap. A DX centre isn't ruled out.", "At a charge of 0 the electron is loosely trapped. In our tests such ones came out up to 1.1 eV deeper than in HSE06, so that charge's energy and levels aren't settled.", "These numbers aren't settled, and are only for information. With the Fermi level at the valence-band top, the formation energy came out at 2.75 eV at a charge of 0. A localised carrier's energy is from an orbital of the distorted cell without it, and moves with its band edge from r²SCAN to HSE06. Counted from the valence-band top, the runs put the level (+1/0) at 3.90 eV.", "Cl₂ and O₂ are taken as no richer than at 1000 K and 1 bar, and all else is at 0 K. With the Fermi level less than 1.15 eV above the valence-band top its energy is below zero, so it would form until it had pushed the Fermi level back. No growth is in equilibrium with so unstable a crystal. Its own atoms' chemical potentials are on average 0.07 eV higher than those that are used, and one element's may be many times that, which would shift the formation energies, but not the levels.", "The remaining notes are on the crystal's structure and ground state.", "The crystal lies 111 meV per atom above another structure of this formula, a measured one (COD 2101846) in space group R3c."]}, "run_times": {"this_property": ["Our DFT code, r²SCAN single point, 4 runs: from 11 s (20 atoms, 48 k-points) to 52 s (80 atoms, 1 k-point, charged cell) on 4 vCPUs, summing to 2.3 min.", "Our DFT code, HSE06 single point (20 atoms, 32 k-points): 26 s on 16 vCPUs (AMD EPYC).", "Our DFT code, r²SCAN single point with band energies (20 atoms, 108 k-points, bands at 4 k-points): 16 s on 4 vCPUs (Intel Xeon Platinum 8488C).", "Our DFT code, r²SCAN DFPT Γ-point phonons, permittivity and Born charges with their ground state (20 atoms, 48 k-points, 192-point k-mesh for the field's response in a reduced basis): 4.0 min on 16 vCPUs (AMD EPYC).", "pydefect, finite-size charge corrections, 15 runs: 2 to 3 s each on 4 vCPUs, summing to 43 s.", "Our DFT code, r²SCAN single point with band energies (20 atoms, 108 k-points, bands at 14 k-points): 33 s on 4 vCPUs (Intel Xeon).", "Its runs, timed or not, include those on the perfect crystal, and any on an element, but not those behind its hull of competing phases."]}}